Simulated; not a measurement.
{"formula": "C10H15ClN4O2S", "space_group": "P-1", "property": "spin–orbit splittings at the band edges", "method": {"name": "r²SCAN with spin–orbit coupling", "program": "dft", "known_error": "In our tests on 11 semiconductors with no atom heavier than tellurium, r²SCAN's split-off energies were typically 5% under the measured ones (in Carrier and Wei, arXiv:cond-mat/0403409), while its gaps are usually too narrow, and its spin splittings have had only one test against measurement (Sakano et al., arXiv:1205.3005)."}, "notes": ["The bands, and so the gap, were made self-consistent with spin–orbit coupling, with no atom moved.", "The crystal has an inversion, which with time reversal keeps every level twofold, so no band's spins are split.", "Coordinates of k are in the reciprocal axes of the conventional cell."], "caution": "The crystal's structure or ground state is in some doubt; see the notes after the results.", "structure": {"cell": {"a": 7.555, "b": 7.925, "c": 12.3, "alpha": 76.02, "beta": 77.1, "gamma": 63.02}, "sites": [["C", "2i", 0.0312, 0.2943, 0.196], ["C", "2i", 0.0315, 0.0194, 0.684], ["C", "2i", 0.0881, 0.9701, 0.2108], ["C", "2i", 0.0891, 0.6868, 0.7016], ["C", "2i", 0.1254, 0.8452, 0.6396], ["C", "2i", 0.1814, 0.7952, 0.1574], ["C", "2i", 0.1784, 0.4971, 0.6611], ["C", "2i", 0.258, 0.8293, 0.5342], ["C", "2i", 0.42, 0.1398, 0.3254], ["C", "2i", 0.4249, 0.7326, 0.8519], ["H", "2i", 0.0638, 0.4097, 0.1427], ["H", "2i", 0.0676, 0.7813, 0.1226], ["H", "2i", 0.0958, 0.4136, 0.7076], ["H", "2i", 0.1416, 0.1504, 0.5578], ["H", "2i", 0.1998, 0.1255, 0.0772], ["H", "2i", 0.168, 0.5152, 0.5717], ["H", "2i", 0.2412, 0.667, 0.2204], ["H", "2i", 0.3015, 0.8008, 0.0905], ["H", "2i", 0.2822, 0.7967, 0.9043], ["H", "2i", 0.3402, 0.6918, 0.5046], ["H", "2i", 0.3888, 0.3549, 0.7567], ["H", "2i", 0.4134, 0.0102, 0.8047], ["H", "2i", 0.419, 0.6349, 0.8054], ["H", "2i", 0.4577, 0.3481, 0.0929], ["H", "2i", 0.4912, 0.8414, 0.3583], ["O", "2i", 0.0511, 0.1788, 0.6311], ["O", "2i", 0.3869, 0.3931, 0.6746], ["N", "2i", 0.1138, 0.1275, 0.1562], ["N", "2i", 0.277, 0.9827, 0.479], ["N", "2i", 0.4025, 0.9744, 0.3837], ["N", "2i", 0.4615, 0.8854, 0.7736], ["S", "2i", 0.3034, 0.3472, 0.3756], ["Cl", "2i", 0.3068, 0.2287, 0.9189]], "relaxed_in": "r²SCAN+rVV10", "starting_structure": "a measured one from the Crystallography Open Database"}, "values": {"r²SCAN_gap_without_the_coupling_eV": 1.97, "r²SCAN_gap_with_the_coupling_eV": 1.96, "valence_top_at": "near k = (0.33, 0.33, 0.33)", "conduction_bottom_at": "zone-boundary point k = (0, 0, 0.5)", "valence_spin_splitting_meV": 0, "valence_spin_splitting_coefficient_α_eV_Å": 0, "conduction_spin_splitting_meV": 0, "conduction_spin_splitting_coefficient_α_eV_Å": 0}, "ground_state": {"method": "r²SCAN+rVV10", "program": "dft", "energy_above_hull_meV_per_atom": 216, "magnetic_order": "none"}, "notes_on_the_results": {"notes": ["Without the coupling, neither edge is a threefold level that lies clear of the other bands, so no split-off energy is given.", "The remaining notes are on the crystal's structure and ground state.", "In our tests on crystals of molecules, so narrow a gap in r²SCAN+rVV10 was typically 25 to 40% narrower than HSE06's, which may itself be too narrow."]}, "run_times": {"this_property": ["r²SCAN single point, 2 runs (66 atoms): 19 s (18 k-points) and 34 s (75 k-points) on 16 vCPUs (Intel Xeon).", "r²SCAN single point with band energies, 2 runs (66 atoms, 18 k-points): 27 s (bands at 38 k-points) and 1.9 min (bands at 96 k-points) on 16 vCPUs (Intel Xeon).", "r²SCAN+SOC single point with band energies (66 atoms, 18 k-points, with a search for the band edges over many further k-points): 16 s on 16 vCPUs (AMD EPYC).", "Together these used 56 vCPU-minutes."]}}